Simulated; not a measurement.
{"formula": "PuSn2Sb", "space_group": "P4/mmm", "property": "electric field gradients and quadrupole couplings", "method": {"name": "r²SCAN+rVV10", "program": "dft", "known_error": "In our tests on 74 crystals, none a known magnet or with a U, 83 quadrupole couplings lay typically 10% from the measured ones, but small ones can be far off, and in four salts with nearly degenerate d orbitals Fe's Mössbauer splittings were mostly 1.6 to 3 times too large."}, "notes": ["The gradients are for atoms at rest. Vzz is the tensor's principal value of largest size. A coupling is the size of eQVzz/h, for the isotope's tabulated quadrupole moment Q (Stone, IAEA, INDC(NDS)-0833, 2021).", "Spin–orbit coupling is left out, which can move the gradients at and beside Pu, Sn and Sb. In our tests it moved some heavy elements' by next to nothing, and Bi's in Bi₂Se₃ by over half.", "The remaining notes are on the crystal's structure and ground state.", "A partly filled 5f shell has several states in r²SCAN, and a calculation can end in one that is up to 0.1 eV per atom above the lowest, with another gap and another ranking of the magnetic orders. In our tests, r²SCAN's volumes for metals with moments on plutonium ran from 6% too small to 10% too large.", "The ground state's moments on plutonium are the spins alone, without the orbital moments that spin–orbit coupling brings. The real moments on plutonium, and their order, may be quite different, and in many such metals they vanish.", "DFT can miss strong correlation in the 5f bands of plutonium, so the real states at the Fermi level may be quite different.", "r²SCAN+rVV10 can give a metal moments that are too large, or that the real one lacks, and can choose the wrong order."], "caution": "Some of these results are doubtful; see the notes after them.", "structure": {"cell": {"a": 4.563, "c": 4.873}, "sites": [["Pu", "1a", 0, 0, 0], ["Sn", "2e", 0, 0.5, 0.5], ["Sb", "1c", 0.5, 0.5, 0]], "relaxed_in": "r²SCAN+rVV10", "starting_structure": "a calculated one from the Alexandria database"}, "values": {"sites": {"Pu": {"Vzz_1e21_V_per_m2": null}, "Sn": {"Vzz_1e21_V_per_m2": 18.6, "asymmetry": 0.22}, "Sb": {"Vzz_1e21_V_per_m2": 29.0, "asymmetry": 0.01, "Vzz_axis": "along c", "isotope": "121Sb", "quadrupole_coupling_size_MHz": 381, "highest_NQR_line_MHz": 114}}}, "ground_state": {"method": "r²SCAN+rVV10", "program": "dft", "energy_above_hull_meV_per_atom": 11, "magnetic_order": "antiferromagnetic"}, "notes_on_the_results": {"notes": ["In 10²¹ V/m², Vzz comes out as +9.55 (asymmetry 0.05) at Pu. That isn't given as a value, since the f shell may be partly filled, and this calculation can't be relied on for which of its orbitals are filled.", "By Löwdin's projections, Sb's p orbital along the axis of Vzz holds 0.92 electrons, and the two across it 1.11 each on average. These counts move charge from anions to cations, so they compare only between sites with like neighbours, and to about 0.03 electron. In our tests an imbalance of under 0.2 electron followed the gradient poorly.", "At Sn, a coarser mesh of k-points may change the gradient by up to a quarter, or by 0.04 × 10²¹ V/m² where it is small.", "The gradients are those of the magnetic state, whose order, uneven filling of the orbitals or slight distortion can give a site a gradient or an asymmetry that the structure's symmetry forbids. Where it makes a site's atoms differ, the largest is given. Vzz runs from +17.0 to +18.6 at Sn. An NQR line leaves out the hyperfine field of that order, which would split it.", "The remaining notes are on the crystal's structure and ground state.", "In its magnetic order, a distortion strains the crystal by up to 0.9%, which is averaged out in the structure that is given.", "Spin–orbit coupling takes the ground state's density of states at the Fermi level from 0.68 to 0.88 per eV per atom. So large a change may come from a sharp peak, and is then unreliable."]}, "run_times": {"this_property": ["r²SCAN+rVV10 single point with electric field gradients, 2 runs (8 atoms, spin-polarised): 52 s (900 k-points) and 72 s (2,002 k-points) on 16 vCPUs.", "r²SCAN+rVV10 single point (8 atoms, 448 k-points, spin-polarised): 45 s on 16 vCPUs (Intel Xeon).", "Together these used 45 vCPU-minutes."]}}